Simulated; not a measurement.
{"formula": "Y2AuIn", "space_group": "P4/mmm", "property": "Bader charges", "method": {"name": "r²SCAN, with Bader's analysis of the density", "program": "our DFT code", "known_error": "In our tests on over 100 crystals, our DFT code's and VASP's mean charges of an element differed by 0.01 e in the median, and by about 0.3 e at most, in perchlorates, where our DFT code's match a calculation with all the electrons."}, "notes": ["A Bader charge is not an oxidation state: in a salt it's usually smaller, and in an alloy it also counts how the atoms share the space.", "Our own script averages the atoms' charges, and gives any maximum of the density on a bond between two like atoms of a non-metal or metalloid to those atoms.", "Electrons between the atoms, as in an electride, count as an atom's unless the density has a maximum there.", "The values leave out spin–orbit coupling."], "structure": {"cell": {"a": 3.608, "c": 7.646}, "sites": [["Y", "2g", 0, 0, 0.231], ["Au", "1c", 0.5, 0.5, 0], ["In", "1d", 0.5, 0.5, 0.5]], "relaxed_in": "r²SCAN", "starting_structure": "a calculated one from the Alexandria database"}, "values": {"mean_charges_e": {"Y": 1.61, "Au": -1.82, "In": -1.39}, "mean_basin_volumes_Å3": {"Y": 16.9, "Au": 31.4, "In": 34.3}}, "ground_state": {"method": "r²SCAN", "program": "our DFT code", "energy_above_hull_meV_per_atom": 27, "magnetic_order": "none"}, "run_times": {"this_property": ["Our DFT code, r²SCAN single point with Bader charges (4 atoms, 1,944 k-points): 21 s on 4 vCPUs (AMD EPYC)."]}}